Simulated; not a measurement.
{"formula": "LiLaSb2", "space_group": "P4/nmm", "property": "Mössbauer parameters", "of": {"nucleus": "121Sb"}, "method": {"name": "r²SCAN+rVV10", "program": "dft", "known_error": "In our tests its isomer shifts missed 16 measured ones by 0.5 mm/s on average, and its quadrupole couplings missed 83 measured ones of various elements, three of them Sb's, by 10% in the median."}, "notes": ["The parameters are for atoms at rest. Velocities are for the γ ray of 37.13 keV. The coupling is eQVzz, for the ground level's tabulated quadrupole moment Q of −543 mb (Stone, IAEA, INDC(NDS)-0833, 2021). A site's number counts its element's sites in the structure's order.", "The isomer shift is against InSb, from the density at the nucleus by a straight line that is fitted to the measured shifts of 16 sites. In our tests that line put InSb itself at +0.47 mm/s, and not at zero. How well it ranks similar crystals hasn't been tested.", "Spin–orbit coupling is left out, which can move the gradients at and beside Sb. In our tests it moved some heavy elements' by next to nothing, and Bi's in Bi₂Se₃ by over half."], "structure": {"origin_choice": 2, "cell": {"a": 4.35, "c": 11.205}, "sites": [["Li", "2a", 0.75, 0.25, 0], ["La", "2c", 0.25, 0.25, 0.2629], ["Sb", "2b", 0.75, 0.25, 0.5], ["Sb", "2c", 0.25, 0.25, 0.8422]], "relaxed_in": "r²SCAN+rVV10", "starting_structure": "a calculated one from the Open Quantum Materials Database"}, "values": {"sites": {"Sb1": {"isomer_shift_mm_per_s": -1.06, "quadrupole_coupling_mm_per_s": 20.48, "Vzz_1e21_V_per_m2": -46.7, "asymmetry": 0, "Vzz_axis": "along c"}, "Sb2": {"isomer_shift_mm_per_s": 1.37, "quadrupole_coupling_mm_per_s": -2.03, "Vzz_1e21_V_per_m2": 4.62, "asymmetry": 0, "Vzz_axis": "along c"}}, "mean_isomer_shift_mm_per_s": 0.15}, "ground_state": {"method": "r²SCAN+rVV10", "program": "dft", "energy_above_hull_meV_per_atom": 0, "magnetic_order": "none"}, "notes_on_the_results": {"notes": ["By Löwdin's projections, Sb1's valence shell holds 1.66 s and 3.37 p electrons, of which the p orbital along the axis of Vzz holds 1.43 electrons, and the two across it 0.97 each on average; Sb2's valence shell holds 1.57 s and 4.20 p electrons, of which the p orbital along the axis of Vzz holds 1.43 electrons, and the two across it 1.38 each on average. These counts move charge from anions to cations, so they compare only between sites with like neighbours, and to about 0.03 electron. In our tests such counts followed large changes of a gradient, but not always those of about 10%. In a few test crystals an s electron was worth about −19 mm/s of shift, and a p electron +1."]}, "run_times": {"this_property": ["r²SCAN+rVV10 single point with electric field gradients, 2 runs (8 atoms): 10 s (864 k-points) and 17 s (1,960 k-points) on 16 vCPUs (Intel Xeon).", "r²SCAN+rVV10 single point (8 atoms, 384 k-points): 35 s on 4 vCPUs (Intel Xeon).", "Together these used 9.5 vCPU-minutes."]}}